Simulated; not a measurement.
{"formula": "RaLaCoIrO6", "space_group": "P1", "property": "refractive index and optical absorption", "method": {"name": "r²SCAN+U by independent particles, moved to HSE06's gap, without excitons, local fields, phonons or spin–orbit coupling", "program": "dft", "known_error": "We have no test on magnets, and in our tests on 54 other crystals with direct gaps over 1.2 eV, it missed the refractive index measured below the gap by 3% on average."}, "notes": ["Spin–orbit coupling, which is left out, may change the gap and this spectrum.", "The onsets share the error of HSE06's gap. In our tests on 44 magnetic insulators of 3d metals, HSE06 missed the measured gap, mostly an edge of absorption, by 0.7 eV on average, and was usually too wide.", "The remaining notes are on the crystal's structure and ground state.", "Nearly all the compounds of Ra from which the hull is built are copies of like elements' compounds, so a missing competing phase is likelier than usual.", "The ground state's two gaps alone don't show whether spin–orbit coupling has inverted the bands.", "The magnetic orders were compared without spin–orbit coupling, which is strong on Ir, and can change which is lowest.", "r²SCAN+U can choose the wrong magnetic order, or give one to a crystal that really has none."], "caution": "Some of these results are doubtful; see the notes after them.", "values": {"refractive_index_at_long_wavelengths": 2.71, "electronic_permittivity": 7.35, "refractive_index_at_589_nm": 2.8, "refractive_index_at_589_nm_by_polarisation": {"at 53° from b": 2.5, "at 35° from c": 2.67, "at 32° from a": 3.19}, "birefringence_at_long_wavelengths": 0.201, "birefringence_at_589_nm": 0.69, "abbe_number": null, "onset_of_direct_absorption_at_1_per_μm_eV": 1.25, "onset_above_band_gap_eV": 0.02, "onset_of_direct_absorption_at_10_per_μm_eV": 1.42, "direct_absorption_at_589_nm_per_μm": 11, "efficiency_of_an_ideal_solar_cell_0.5_μm_thick_by_direct_absorption_percent": 32.1}, "structure": {"cell": {"a": 5.695, "b": 5.677, "c": 5.695, "alpha": 90.46, "beta": 119.45, "gamma": 119.74}, "sites": [["Ra", "1a", 0, 0, 0], ["La", "1a", 0.9969, 0.5044, 0.4929], ["Co", "1a", 0.499, 0.2497, 0.7515], ["Ir", "1a", 0.4983, 0.7447, 0.2531], ["O", "1a", 0.0165, 0.5149, 0.0473], ["O", "1a", 0.4248, 0.5125, 0.9218], ["O", "1a", 0.5432, 0.4806, 0.4762], ["O", "1a", 0.4935, 0.9525, 0.5287], ["O", "1a", 0.5296, 0.0412, 0.0629], ["O", "1a", 0.9777, 0.9495, 0.4747]], "relaxed_in": "r²SCAN+U (U = 2.3 eV on Co)", "starting_structure": "a guess, made by putting other elements into another crystal's structure, with its cell estimated from like compounds, by learned potentials and a fit to DFT's volumes"}, "ground_state": {"method": "r²SCAN+U", "program": "dft", "energy_above_hull_meV_per_atom": 59, "magnetic_order": "antiferromagnetic"}, "notes_on_the_results": {"notes": ["Every transition is moved up by 1.09 eV, which makes the least direct gap 1.25 eV, as in HSE06. The band gap in HSE06 is 1.23 eV, and without phonons nothing is absorbed between the two.", "The transition across r²SCAN+U's least direct gap is forbidden or nearly so: its Kane energy 2|p|²/m is under 0.01 eV. No transition at that point up to 3.0 eV higher has a mean Kane energy of 1 eV.", "The polarisations' onsets lie close together: their spread, from where one reaches 1 per μm to where all do, is 0.06 eV.", "Up to 8 eV, the mean ε₂, smoothed by 0.1 eV, has 5 peaks, of which the lowest in energy and the most prominent are 5.4 at 1.5 eV, 3.4 at 2.3 eV, 4.1 at 2.8 eV and 3.8 at 3.8 eV.", "Light of 589 nm lies above the direct gap, so the index there is the real part of a complex one, which we haven't tested and which can change fast with the wavelength. The mean index rises by 0.1741 from 656 to 486 nm, for an Abbe number of 10.3, which doesn't count, since the crystal absorbs at or near those wavelengths.", "Sunlight (AM1.5G) offers 38.6 mA/cm² above the band gap of 1.23 eV, of which a film 500 nm thick on a mirror, with no reflection at its front, absorbs 37.4. With only the radiative loss of a perfect absorber with that gap, a film's efficiency would be 32.1%. That is as uncertain as the absorption near the edge.", "The shift exceeds the gap that it corrects, so the strength of the absorption near the edge is uncertain. Where that absorption is strong, the index is uncertain too, even at long wavelengths. In a magnet one shift for all transitions is crude, and those within an ion's own shell, which colour many such crystals, are missing. If p, d or f levels of Ir form a band edge, spin–orbit coupling mixes them, which can brighten a weak or forbidden transition, though not one that parity forbids. r²SCAN+U misplaces the f levels of La, so the transitions from or to them are unreliable.", "HSE06 can hold up moments and open a false gap in a compound of a 4d or 5d metal that is really a metal, as many ruthenates and molybdates are.", "The remaining notes are on the crystal's structure and ground state.", "The crystal has moments on Ir, which has no U, and in our tests on such compounds so narrow a gap in r²SCAN+U was typically a seventh of HSE06's."]}, "run_times": {"this_property": ["HSE06 single point with band energies (20 atoms, 32 k-points, bands at 1 k-point, spin-polarised): 61 s on 32 vCPUs (AMD EPYC).", "r²SCAN+U single point with independent-particle optics, 2 runs (20 atoms, 216 k-points, spin-polarised): 5.2 min (1 k-point for the optics, 78 empty bands) and 48 min (112 empty bands, k·p interpolation between the k-points) on 16 vCPUs.", "Together these used 15 vCPU-hours."]}}